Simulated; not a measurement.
{"formula": "C10H14MnO12", "space_group": "C2/c", "property": "electric field gradients and quadrupole couplings", "method": {"name": "r²SCAN+U+rVV10 (U = 1.7 eV on Mn)", "program": "dft", "known_error": "In our tests on 74 crystals, none a known magnet or with a U, 83 quadrupole couplings lay typically 10% from the measured ones, but small ones can be far off, and in four salts with nearly degenerate d orbitals Fe's Mössbauer splittings were mostly 1.6 to 3 times too large."}, "notes": ["The gradients are for atoms at rest. Vzz is the tensor's principal value of largest size. A coupling is the size of eQVzz/h, for the isotope's tabulated quadrupole moment Q (Stone, IAEA, INDC(NDS)-0833, 2021). A site's number counts its element's sites in the structure's order.", "The gradients are those of the magnetic state, whose order, uneven filling of the orbitals or slight distortion can give a site a gradient or an asymmetry that the structure's symmetry forbids. Where it makes a site's atoms differ, the largest is given. An NQR line leaves out the hyperfine field of that order, which would split it.", "Our tests had no ²H. Where water or a CH₃, NH₃ or NH₄ group turns, a measured coupling is an average, and can be far smaller.", "The remaining notes are on the crystal's structure and ground state.", "In our tests on oxides of divalent Mn or Ni, the gap in r²SCAN with a U was mostly too narrow, by up to 1.8 eV.", "r²SCAN+U+rVV10 can choose the wrong magnetic order, or give one to a crystal that really has none."], "caution": "The crystal's structure or ground state is in some doubt; see the notes after the results.", "structure": {"cell": {"a": 11.775, "b": 12.903, "c": 8.816, "beta": 95.88}, "sites": [["Mn", "4e", 0, 0.1538, 0.25], ["H", "8f", 0.1202, 0.4909, 0.2172], ["H", "8f", 0.1065, 0.0431, 0.0357], ["H", "8f", 0.106, 0.0287, 0.6828], ["H", "8f", 0.1356, 0.2121, 0.5184], ["H", "8f", 0.0702, 0.4, 0.3496], ["H", "8f", 0.2068, 0.1498, 0.4111], ["H", "8f", 0.2192, 0.4206, 0.3452], ["C", "8f", 0.1109, 0.2806, 1.0038], ["C", "8f", 0.1221, 0.2108, 0.8716], ["C", "8f", 0.1299, 0.3681, 0.9092], ["C", "8f", 0.14, 0.3041, 0.7762], ["C", "8f", 0.1354, 0.4564, 0.3299], ["O", "8f", 0.091, 0.2716, 0.1389], ["O", "8f", 0.1052, 0.0426, 0.1462], ["O", "8f", 0.1173, 0.1166, 0.8495], ["O", "8f", 0.1303, 0.465, 0.9474], ["O", "8f", 0.1311, 0.1527, 0.4474], ["O", "8f", 0.154, 0.3181, 0.6396]], "relaxed_in": "r²SCAN+U+rVV10 (U = 1.7 eV on Mn)", "starting_structure": "a measured one from the Crystallography Open Database"}, "values": {"sites": {"Mn": {"Vzz_1e21_V_per_m2": -1.66, "asymmetry": 0.12, "Vzz_axis": "at 45° to its shortest bond (to O)", "isotope": "55Mn", "quadrupole_coupling_size_MHz": 13.2, "highest_NQR_line_MHz": 3.96}, "H1": {"Vzz_1e21_V_per_m2": 2.69, "asymmetry": 0.11, "isotope": "2H", "quadrupole_coupling_size_MHz": 0.186, "highest_NQR_line_MHz": 0.144}, "H2": {"Vzz_1e21_V_per_m2": 3.67, "asymmetry": 0.11, "isotope": "2H", "quadrupole_coupling_size_MHz": 0.254, "highest_NQR_line_MHz": 0.197}, "H3": {"Vzz_1e21_V_per_m2": 3.67, "asymmetry": 0.11, "isotope": "2H", "quadrupole_coupling_size_MHz": 0.254, "highest_NQR_line_MHz": 0.197}, "H4": {"Vzz_1e21_V_per_m2": 3.14, "asymmetry": 0.13, "isotope": "2H", "quadrupole_coupling_size_MHz": 0.217, "highest_NQR_line_MHz": 0.17}, "H5": {"Vzz_1e21_V_per_m2": 2.77, "asymmetry": 0.08, "isotope": "2H", "quadrupole_coupling_size_MHz": 0.192, "highest_NQR_line_MHz": 0.148}, "H6": {"Vzz_1e21_V_per_m2": 3.54, "asymmetry": 0.12, "isotope": "2H", "quadrupole_coupling_size_MHz": 0.245, "highest_NQR_line_MHz": 0.191}, "H7": {"Vzz_1e21_V_per_m2": 2.79, "asymmetry": 0.09, "isotope": "2H", "quadrupole_coupling_size_MHz": 0.193, "highest_NQR_line_MHz": 0.149}, "C1": {"Vzz_1e21_V_per_m2": 3.43, "asymmetry": 0.43}, "C2": {"Vzz_1e21_V_per_m2": 3.82, "asymmetry": 0.23}, "C3": {"Vzz_1e21_V_per_m2": -3.4, "asymmetry": 0.41}, "C4": {"Vzz_1e21_V_per_m2": 3.23, "asymmetry": 0.32}, "C5": {"Vzz_1e21_V_per_m2": 5.82, "asymmetry": 0.03}, "O1": {"Vzz_1e21_V_per_m2": -13.1, "asymmetry": 0.58, "isotope": "17O", "quadrupole_coupling_size_MHz": 8.11, "highest_NQR_line_MHz": 2.3}, "O2": {"Vzz_1e21_V_per_m2": -13.8, "asymmetry": 0.78, "isotope": "17O", "quadrupole_coupling_size_MHz": 8.52, "highest_NQR_line_MHz": 2.34}, "O3": {"Vzz_1e21_V_per_m2": -13.2, "asymmetry": 0.26, "isotope": "17O", "quadrupole_coupling_size_MHz": 8.17, "highest_NQR_line_MHz": 2.42}, "O4": {"Vzz_1e21_V_per_m2": 15.5, "asymmetry": 0.34, "isotope": "17O", "quadrupole_coupling_size_MHz": 9.58, "highest_NQR_line_MHz": 2.81}, "O5": {"Vzz_1e21_V_per_m2": -12.9, "asymmetry": 0.78, "isotope": "17O", "quadrupole_coupling_size_MHz": 7.96, "highest_NQR_line_MHz": 2.18}, "O6": {"Vzz_1e21_V_per_m2": -12.8, "asymmetry": 0.58, "isotope": "17O", "quadrupole_coupling_size_MHz": 7.95, "highest_NQR_line_MHz": 2.26}}}, "ground_state": {"method": "r²SCAN+U+rVV10", "program": "dft", "energy_above_hull_meV_per_atom": 245, "magnetic_order": "ferromagnetic", "kind_of_order_is_decided_in_this_method": false}, "notes_on_the_results": {"notes": ["By Löwdin's projections, Mn's d orbitals hold 5.19 electrons, and dxy + dx²−y² − (dxz + dyz)/2 − dz² is −0.01, with z along the axis of Vzz. These counts move charge from anions to cations, so they compare only between sites with like neighbours, and to about 0.03 electron. A positive imbalance makes Vzz more positive, but uneven p orbitals, which aren't counted, often outweigh it.", "The remaining notes are on the crystal's structure and ground state.", "Its volume ends 9% smaller and its cell's a ends 6% shorter than in the measured structure from which it began. The calculation leaves out thermal and zero-point expansion.", "The magnetic order is undecided, since the lowest states are too close to rank with confidence."]}, "run_times": {"this_property": ["r²SCAN+U+rVV10 single point with electric field gradients (74 atoms, 75 k-points, spin-polarised): 3.0 min on 16 vCPUs (Intel Xeon).", "r²SCAN+U+rVV10 single point (74 atoms, 75 k-points, spin-polarised): 66 s on 16 vCPUs (AMD EPYC).", "Together these used 65 vCPU-minutes."]}}